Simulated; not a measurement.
{"material": "amorphous SiO₂/largely crystalline HfO₂ with an oxide layer of 75% Th and 25% Mg", "family": "dipole layers between amorphous silica and largely crystalline hafnia", "design": {"dopant": "Th", "codopant": "Mg", "share": 25}, "added_cations_1e14_per_cm2": {"Mg": 1.81, "Th": 5.44}, "method": "Learned potentials made this structure. NEP89 quenched the two films, and PET-MAD relaxed them, and then, with every mass set to 25 u, melted the middle of the stack at 5000 K, held it at 3200 K for 4.5 ps, cooled it to 1400 K in 9 ps and then to 100 K, and relaxed it. r²SCAN at 500 eV (PAW, Γ point, dipole correction) then relaxed it for up to 12 steps, towards 0.12 eV/Å. Atoms tagged 0 stayed where the potentials put them, and those tagged 2 moved as one body. The undoped stacks' and crystalline oxides' values were calculated beforehand in the DFT code, with the same PAW files. A threshold shift is the vacuum step of a blank, which is the same stack with a layer of HfO₂, less this stack's.", "check_against_measurements": "This method missed its check: for six elements, differences between mean shifts were 0.32 V off, where 0.25 was allowed and predicting no change gives 0.44. That supports a large change's direction, and not its size. The other quantities are unchecked. No measured shift was compared for Th.", "limits": "There is no silicon channel, gate metal or fixed charge, and the layer was put at the interface by hand. The potentials have no explicit long-range electrostatics. PET-MAD's energies favour large dipoles more than r²SCAN's do, so it probably exaggerates differences between layers. The slab's free faces can set its gap. The melt's height is fixed by an assumed volume for each oxide, which the added thickness mostly repeats.", "note": "This is one small glass. Its step scatters from glass to glass by 0.6 to 1.2 V, depending on the layer, so only the mean of many is a prediction. A state's shares are as the DFT code divides it among the atoms, and another division would give other shares.", "zero_of_the_shifts": "The blank only adds HfO₂ to HfO₂, which should shift nothing, yet its vacuum step lies 0.26 ± 0.05 V from that of the stack with no layer, for an unknown cause. So the zero of these shifts is unsure by about that much, and those from the blank were mostly more negative than the measured ones.", "threshold_shift_of_all_cells_V": {"mean": -0.426, "standard_error": 0.066, "cells": 126, "mean_from_the_stack_with_no_layer": -0.151}, "r2SCAN": {"vacuum_step_hafnia_less_silica_eV": -1.654, "slab_gap_eV": 4.158, "highest_filled_state_shares": {"Si": 0.0, "O": 0.94, "Hf": 0.06, "Mg": 0.0, "Th": 0.0}, "lowest_empty_state_shares": {"Si": 0.04, "O": 0.51, "Hf": 0.16, "Mg": 0.06, "Th": 0.23}, "threshold_shift_V": -0.748, "largest_force_left_eV_per_angstrom": 0.115, "dopants": {"Mg": {"effective_coordination_number": 4.42, "oxygen_bond_angstrom": 2.053, "share_of_its_oxygens_on_Si": 0.22, "share_of_its_oxygens_on_Hf": 0.89}, "Th": {"effective_coordination_number": 5.77, "oxygen_bond_angstrom": 2.341, "share_of_its_oxygens_on_Si": 0.49, "share_of_its_oxygens_on_Hf": 0.7}}, "Si_O_Si_bridges": 38, "oxygens_on_one_Si": 20, "O_O_bonds": 0}, "structure_from_the_learned_potentials": {"cell_angstrom": [10.5, 10.5, 29.0], "elements": "Si O O O O O Si Si Si O O Si O O O O Si O Si O O Si Si O O O Si O O Si O O Si Si O Si O Si O O Si Si Si O O O O O Si O O O O O O O O O Si O O O Si O Si O Si O O O Si O Hf Hf Hf O O O O O O O O O O O O Hf Hf Hf O O Hf Hf Hf O Hf Hf O Hf Hf O O O O O Hf O O O Hf Hf O Hf O O O Hf O Hf O O O O O O O O Hf O O O O O O Hf Hf Hf O Hf O O O O Mg O O Th Mg O O O O Th O O O O O O Th O O Th Th Th", "tags": "1110001011101001010110000001010001111000110010010101001010110110100101012222112221122111111211222121212111221111211122122111122222122121222111221111111111111111111111", "positions_angstrom": [[8.673, 4.291, 10.983], [9.123, 5.053, 9.635], [4.15, 0.056, 9.56], [1.648, 9.165, 5.455], [3.771, 7.743, 5.077], [7.476, 1.032, 5.718], [4.168, 9.436, 16.221], [8.667, 5.42, 8.131], [5.67, 4.736, 11.833], [1.731, 6.795, 15.878], [5.952, 5.602, 13.185], [5.131, 8.196, 5.864], [1.972, 6.236, 10.857], [7.151, 5.95, 8.011], [3.136, 3.356, 7.02], [2.503, 2.392, 20.208], [9.757, 3.975, 6.108], [9.261, 5.092, 12.238], [4.71, 3.02, 6.992], [4.044, 8.724, 17.723], [2.181, 4.292, 9.21], [0.182, 9.459, 6.071], [2.316, 7.725, 5.773], [6.136, 0.165, 7.74], [9.752, 8.157, 5.733], [8.655, 4.036, 7.297], [6.038, 0.501, 6.18], [2.646, 8.907, 11.52], [9.465, 2.635, 5.303], [2.81, 4.855, 10.613], [4.958, 1.707, 6.054], [1.26, 6.576, 5.354], [10.224, 6.617, 5.918], [3.983, 9.218, 10.554], [3.29, 2.854, 14.125], [3.68, 2.741, 12.544], [2.046, 6.894, 13.282], [5.891, 5.716, 7.022], [1.317, 1.88, 8.322], [0.708, 3.971, 6.826], [5.42, 1.051, 8.998], [7.549, 2.164, 15.174], [0.189, 0.71, 8.48], [9.818, 6.382, 7.49], [8.573, 0.238, 11.893], [0.458, 9.828, 7.647], [9.933, 0.17, 5.355], [4.415, 5.216, 10.86], [9.016, 1.282, 6.071], [0.34, 0.837, 12.543], [6.062, 6.858, 5.848], [2.745, 9.197, 15.428], [9.345, 1.273, 7.692], [4.539, 5.926, 7.914], [3.855, 7.839, 9.695], [2.402, 7.455, 7.383], [0.21, 8.157, 11.815], [9.585, 5.311, 5.18], [1.046, 6.385, 14.455], [0.436, 9.708, 14.571], [4.741, 8.423, 7.435], [5.399, 8.668, 15.445], [1.715, 7.554, 11.794], [5.104, 2.772, 8.536], [9.777, 1.232, 11.356], [5.697, 9.625, 5.357], [1.774, 3.389, 7.891], [2.606, 3.616, 11.687], [5.662, 4.224, 6.422], [8.677, 2.944, 14.331], [3.788, 7.325, 8.19], [6.359, 1.201, 10.296], [4.334, 4.549, 23.483], [7.834, 9.802, 23.502], [6.084, 1.885, 22.387], [7.834, 0.77, 22.109], [9.512, 9.682, 19.599], [9.242, 2.736, 11.061], [6.086, 8.507, 23.871], [4.335, 3.296, 21.899], [7.838, 8.551, 21.916], [9.448, 8.845, 16.497], [2.625, 7.461, 20.109], [6.082, 5.697, 23.916], [6.081, 0.451, 23.923], [0.718, 2.307, 18.092], [9.22, 4.985, 16.791], [6.995, 5.312, 17.24], [4.387, 8.942, 19.878], [9.716, 9.336, 13.072], [6.047, 9.935, 19.949], [4.334, 0.769, 22.101], [0.901, 8.678, 16.347], [0.624, 3.359, 19.817], [4.334, 9.804, 23.498], [0.834, 0.77, 22.102], [0.834, 4.551, 23.489], [9.783, 6.152, 18.616], [4.336, 8.549, 21.915], [7.548, 8.858, 15.871], [7.832, 4.549, 23.487], [6.342, 4.306, 18.83], [2.584, 0.453, 23.919], [5.919, 7.426, 20.211], [4.036, 2.172, 18.087], [7.862, 6.797, 18.345], [2.586, 7.139, 22.396], [9.58, 3.257, 23.862], [9.625, 2.048, 20.266], [0.824, 7.531, 18.149], [7.796, 3.168, 19.773], [0.958, 8.831, 19.784], [9.587, 8.51, 23.872], [7.532, 8.605, 19.667], [9.367, 4.561, 19.765], [7.342, 6.78, 15.58], [7.835, 6.025, 22.103], [9.583, 1.888, 22.391], [1.002, 4.89, 18.392], [9.586, 7.14, 22.397], [2.586, 5.698, 23.916], [6.105, 2.189, 20.331], [9.75, 7.286, 20.267], [5.1, 5.594, 16.512], [8.127, 2.288, 18.091], [2.585, 3.258, 23.854], [0.829, 3.297, 21.905], [9.585, 0.453, 23.923], [2.584, 1.886, 22.385], [7.834, 3.298, 21.902], [2.627, 10.056, 19.894], [9.584, 5.698, 23.917], [0.836, 6.022, 22.103], [3.729, 4.956, 19.41], [0.834, 8.548, 21.915], [0.81, 3.719, 16.48], [0.834, 9.804, 23.498], [6.085, 7.14, 22.395], [6.083, 3.255, 23.856], [4.431, 3.188, 19.768], [2.698, 4.212, 16.551], [7.886, 9.155, 13.859], [4.335, 6.022, 22.098], [2.584, 8.51, 23.869], [5.497, 6.694, 14.797], [10.378, 0.526, 10.028], [3.709, 1.126, 12.37], [2.093, 0.687, 14.154], [2.377, 1.054, 18.585], [6.208, 1.715, 14.34], [7.046, 4.417, 11.035], [5.199, 3.21, 12.264], [6.861, 3.491, 16.027], [8.696, 5.205, 14.309], [0.589, 4.821, 14.644], [1.081, 1.991, 15.544], [7.368, 9.466, 17.789], [4.187, 0.564, 15.99], [8.072, 0.764, 15.818], [1.13, 10.081, 17.77], [6.271, 0.488, 12.351], [10.11, 7.154, 14.3], [5.239, 9.243, 11.576], [9.339, 0.551, 17.842], [4.542, 2.884, 16.054], [3.004, 6.205, 17.928]]}, "structure_after_r2SCAN": {"cell_angstrom": [10.5, 10.5, 29.0], "elements": "Si O O O O O Si Si Si O O Si O O O O Si O Si O O Si Si O O O Si O O Si O O Si Si O Si O Si O O Si Si Si O O O O O Si O O O O O O O O O Si O O O Si O Si O Si O O O Si O Hf Hf Hf O O O O O O O O O O O O Hf Hf Hf O O Hf Hf Hf O Hf Hf O Hf Hf O O O O O Hf O O O Hf Hf O Hf O O O Hf O Hf O O O O O O O O Hf O O O O O O Hf Hf Hf O Hf O O O O Mg O O Th Mg O O O O Th O O O O O O Th O O Th Th Th", "tags": "1110001011101001010110000001010001111000110010010101001010110110100101012222112221122111111211222121212111221111211122122111122222122121222111221111111111111111111111", "positions_angstrom": [[8.508, 4.344, 10.963], [9.073, 5.075, 9.644], [4.078, 0.071, 9.518], [1.648, 9.165, 5.455], [3.771, 7.743, 5.077], [7.476, 1.032, 5.718], [3.706, 9.554, 16.151], [8.667, 5.42, 8.131], [5.499, 4.801, 11.741], [1.287, 6.982, 15.821], [5.762, 5.682, 13.097], [5.131, 8.196, 5.864], [1.789, 6.315, 10.813], [7.151, 5.95, 8.011], [3.136, 3.356, 7.02], [1.86, 2.53, 20.12], [9.757, 3.975, 6.108], [9.029, 5.164, 12.23], [4.71, 3.02, 6.992], [3.517, 8.853, 17.644], [2.101, 4.358, 9.164], [0.182, 9.459, 6.071], [2.316, 7.725, 5.773], [6.136, 0.165, 7.74], [9.752, 8.157, 5.733], [8.655, 4.036, 7.297], [6.038, 0.501, 6.18], [2.458, 8.951, 11.418], [9.465, 2.635, 5.303], [2.648, 4.943, 10.579], [4.958, 1.707, 6.054], [1.26, 6.576, 5.354], [10.224, 6.617, 5.918], [3.852, 9.249, 10.529], [3.07, 3.008, 14.046], [3.508, 2.822, 12.489], [1.738, 6.986, 13.242], [5.891, 5.716, 7.022], [1.317, 1.88, 8.322], [0.708, 3.971, 6.826], [5.382, 1.049, 8.987], [7.115, 2.353, 15.098], [0.189, 0.71, 8.48], [9.818, 6.382, 7.49], [8.41, 0.257, 11.807], [0.458, 9.828, 7.647], [9.933, 0.17, 5.355], [4.247, 5.312, 10.802], [9.016, 1.282, 6.071], [0.147, 1.008, 12.495], [6.062, 6.858, 5.848], [2.276, 9.364, 15.365], [9.345, 1.273, 7.692], [4.539, 5.926, 7.914], [3.816, 7.855, 9.689], [2.402, 7.455, 7.383], [0.002, 8.289, 11.739], [9.585, 5.311, 5.18], [0.666, 6.538, 14.382], [0.002, 9.936, 14.534], [4.741, 8.423, 7.435], [4.912, 8.781, 15.347], [1.485, 7.643, 11.723], [5.104, 2.772, 8.536], [9.593, 1.281, 11.29], [5.697, 9.625, 5.357], [1.774, 3.389, 7.891], [2.437, 3.706, 11.636], [5.662, 4.224, 6.422], [8.214, 3.118, 14.2], [3.788, 7.325, 8.19], [6.286, 1.189, 10.297], [3.704, 4.696, 23.388], [7.204, 9.948, 23.406], [5.454, 2.031, 22.291], [7.204, 0.916, 22.014], [8.906, 9.793, 19.54], [9.026, 2.776, 11.024], [5.456, 8.654, 23.776], [3.705, 3.443, 21.803], [7.208, 8.698, 21.821], [8.95, 8.976, 16.388], [2.017, 7.595, 20.028], [5.452, 5.843, 23.821], [5.451, 0.597, 23.827], [0.076, 2.46, 17.983], [8.639, 5.192, 16.683], [6.455, 5.491, 17.134], [3.806, 9.116, 19.808], [9.4, 9.345, 13.049], [5.469, 10.087, 19.83], [3.704, 0.916, 22.006], [0.406, 8.854, 16.28], [-0.01, 3.512, 19.712], [3.703, 9.95, 23.403], [0.204, 0.917, 22.007], [0.204, 4.697, 23.394], [9.222, 6.301, 18.488], [3.706, 8.695, 21.82], [7.065, 8.973, 15.779], [7.202, 4.696, 23.392], [5.75, 4.45, 18.678], [1.954, 0.6, 23.824], [5.304, 7.578, 20.11], [3.418, 2.252, 18.037], [7.291, 6.978, 18.252], [1.956, 7.286, 22.3], [8.95, 3.404, 23.767], [9.001, 2.196, 20.158], [0.27, 7.675, 18.051], [7.154, 3.314, 19.666], [0.367, 8.958, 19.7], [8.957, 8.656, 23.777], [6.941, 8.74, 19.557], [8.75, 4.692, 19.601], [6.872, 6.948, 15.454], [7.204, 6.171, 22.008], [8.953, 2.034, 22.295], [0.46, 5.033, 18.3], [8.955, 7.287, 22.302], [1.956, 5.844, 23.821], [5.47, 2.348, 20.251], [9.169, 7.386, 20.17], [4.599, 5.808, 16.385], [7.342, 2.304, 18.052], [1.955, 3.404, 23.759], [0.199, 3.444, 21.81], [8.955, 0.599, 23.828], [1.954, 2.033, 22.29], [7.203, 3.444, 21.806], [2.033, 10.198, 19.837], [8.954, 5.844, 23.822], [0.206, 6.169, 22.007], [3.177, 5.094, 19.365], [0.204, 8.694, 21.82], [0.439, 3.841, 16.392], [0.204, 9.951, 23.402], [5.455, 7.286, 22.3], [5.453, 3.402, 23.76], [3.788, 3.308, 19.697], [2.288, 4.386, 16.54], [7.494, 9.326, 13.779], [3.705, 6.169, 22.003], [1.954, 8.656, 23.774], [5.044, 6.815, 14.661], [10.297, 0.572, 10.013], [3.504, 1.207, 12.349], [1.793, 0.811, 14.043], [1.76, 1.186, 18.512], [5.788, 1.809, 14.321], [6.875, 4.496, 10.942], [5.025, 3.285, 12.178], [6.407, 3.678, 15.914], [8.25, 5.369, 14.235], [0.172, 4.997, 14.626], [0.963, 2.16, 15.534], [6.831, 9.62, 17.669], [3.803, 0.668, 15.935], [7.736, 0.995, 15.737], [0.548, 10.234, 17.729], [6.098, 0.534, 12.369], [9.75, 7.355, 14.165], [5.035, 9.287, 11.628], [8.75, 0.707, 17.814], [4.103, 2.972, 16.061], [2.493, 6.368, 17.878]]}, "run_times": ["melt and quench of 2 cells with the learned potential PET-MAD, 64 runs (166 atoms): 3,061 to 6,061 s each on 4 vCPUs (AMD EPYC, Intel Xeon).", "r²SCAN relaxation, 127 runs (166 atoms): 162 to 914 s each on 16 vCPUs (AMD EPYC, Intel Xeon).", "HSE06 single point, 4 runs (166 atoms): 492 to 948 s each on 16 vCPUs (AMD EPYC, Intel Xeon)."]}